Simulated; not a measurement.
{"formula": "Li2InNpO6", "space_group": "R3", "property": "effective masses", "method": {"name": "r²SCAN without spin–orbit coupling or phonons, as the bare bands' conductivity masses, averaged over each edge's carriers at 300 K", "program": "The DFT code and BoltzTraP2 26.3.1"}, "notes": ["A carrier's mass is the harmonic mean over directions.", "The distance to the next band is the least at one k-point, among the states within 0.1 eV of the edge.", "Values are capped at 50 mₑ. A heavier mass is only rough, and the interpolation's noise can make it far too light.", "In reality an actinide's 5f bands are much changed by spin–orbit coupling and by correlation, which are left out, so the figures for any edge that is made of them are only a rough guide.", "Coordinates of k are in the reciprocal axes of the conventional cell.", "The remaining notes are on the crystal's structure and ground state.", "Where empty 5f levels set the gap, that in r²SCAN can be far narrower than a hybrid functional's, and we haven't tested it against measurement.", "With spin–orbit coupling a gap in r²SCAN is usually too narrow, so it needn't be nearer the real one than the gap without."], "caution": "Some of these results are doubtful; see the notes after them.", "structure": {"cell": {"a": 5.287, "c": 14.378}, "sites": [["Li", "3a", 0, 0, 0], ["Li", "3a", 0, 0, 0.487], ["In", "3a", 0, 0, 0.2109], ["Np", "3a", 0, 0, 0.7066], ["O", "9b", 0.0267, 0.3346, 0.7814], ["O", "9b", 0.0342, 0.6735, 0.2883]], "relaxed_in": "r²SCAN", "starting_structure": "a calculated one from the Alexandria database"}, "values": {"electron_mass_mₑ": "over 50", "electron_masses_by_direction_mₑ": {"in the ab plane": "over 50", "along c": "over 50"}, "electron_density_of_states_mass_mₑ": "over 50", "conduction_bottom_at": "zone-boundary point k = (0, 0.5, 1)", "distance_to_the_next_conduction_band_eV": 0.51, "hole_mass_mₑ": 1.8, "hole_masses_by_direction_mₑ": {"in the ab plane": 2.0, "along c": 1.5}, "hole_density_of_states_mass_mₑ": 5.2, "effective_density_of_valence_states_at_300_K_per_cm3": 3e+20, "valence_top_at": "zone-boundary point k = (0.5, 0, 0.5)", "distance_to_the_next_valence_band_eV": 0.27}, "ground_state": {"method": "r²SCAN", "program": "dft", "energy_above_hull_meV_per_atom": 77, "magnetic_order": "none"}, "notes_on_the_results": {"notes": ["The conduction band comes within 0.02 eV of its bottom at the zone-boundary point k = (0.5, 0, 0.5) too.", "Electrons, whose edge lies at the zone-boundary point k = (0, 0.5, 1): 430 mₑ in the ab plane and 70000 along c, with a harmonic mean of 640. Their band comes within 0.02 eV of that edge at the zone-boundary point k = (0.5, 0, 0.5), where the gap counts as direct. Their density-of-states mass, with all bands and valleys, is 65 mₑ. At the edge's own wavevector, the next band lies 0.87 eV higher. Among the states within 0.1 eV of the edge, that vertical distance falls to about 0.51 eV.", "The gap of these bands, 1.16 eV, is well under HSE06's with spin–orbit coupling, 2.54, so their edges may be other states than the real ones, or have other shapes."], "on_the_method": {"known_error": "We have no test on bands as narrow as its electrons', whose masses depend strongly on the functional, and whose real carriers often hop as small polarons."}}, "run_times": {"this_property": ["r²SCAN single point with band energies, 2 runs (10 atoms, 98 k-points): 13 s (bands at 1 k-point) and 17 s (bands at 78 k-points) on 4 vCPUs (Intel Xeon).", "r²SCAN single point with band energies, 4 runs (10 atoms, 98 k-points): from 6 s (bands at 292 k-points) to 12 s (bands at 267 k-points) on 16 vCPUs, summing to 30 s.", "BoltzTraP2, band interpolation and Boltzmann transport (10 atoms, 4 bands, 601 irreducible k-points): 7 s on 4 vCPUs (AMD EPYC).", "Together these used 10 vCPU-minutes."]}}